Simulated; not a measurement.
{"material": "amorphous B₃₂H₂₈N₂₅C₁₅ at 1.753 g/cm³", "family": "covalent amorphous films", "design": {"base": "B", "second": "N", "second_percent": 25, "third": "H", "third_percent": 28, "fourth": "C", "fourth_percent": 15, "packing": 62}, "nominal_atomic_percent": {"B": 32.0, "C": 15.0, "H": 28.0, "N": 25.0}, "method": "One cell of this glass, which learned potentials quenched from the melt and DFT then relaxed. One cell's values scatter about the glass's. Springs hindered gas molecules from forming while it was hot, and where there is Si they also hinder any O from bonding to C or H. The density is an input. So fast a quench leaves far more dangling bonds than a real film has, and the composition may really crystallise or unmix. VASP then calculated the cells in r²SCAN+rVV10 at one k-point, without spin. A cell counts as relaxed if no force is over 0.15 eV/Å. A learned potential proposes how the ions follow a strain or a field, and directions in which it slides are pinned. That can leave one cell's modulus a fifth too high. The moduli are Voigt's averages, an upper bound. Neighbours are counted within 0.4 Å of the sum of their covalent radii but not across four-membered rings, and their means are over the atoms other than hydrogen. The mean bond length averages each kind of bond's median, and leaves out bonds to hydrogen. The formation energy is from the elements' crystals and molecules, whose runs had their own cutoff and k-meshes, with no correction. The electrons' responses are plain r²SCAN's. The spectrum is of independent electrons on a finer mesh, with the empty bands raised by HSE06's shift. The index is at 633 nm, from ε∞ in a finite field, with that spectrum's dispersion. A defect's absorption can pull a cell's index below √ε∞.", "check_against_measurements": {"summary": "Against measurements on deposited films, at their measured densities, this method's mean error, and its root-mean-square error in a change, were: Young's modulus 15% high and 31% (9 cases, and 4 with no value); index 31% high and 76% (10 cases, and 7 with no value); dielectric constant κ 4% low and 23% (13 cases, and 1 with no value). Over amorphous materials of all sorts, they were 1% high and 2% for 50 bond lengths, and 1% high and 13% for 53 coordination numbers. The index did no better than predicting no change. No formation energy or thermal conductivity was compared.", "properties": {"Young's modulus": {"bar": "missed, with an error in a change of 31%, against a bar of 22% and 143% for predicting no change", "least_change_taken_as_resolved": "37%"}, "dielectric constant κ": {"bar": "missed, with an error in a change of 23%, against a bar of 15% and 40% for predicting no change", "least_change_taken_as_resolved": "27%"}, "mean bond length": {"bar": "missed, with an error in a change of 2.7% among films, against a bar of 2% and 22% for predicting no change", "least_change_taken_as_resolved": "4%"}, "mean coordination number": {"bar": "missed, with an error in a change of 13% (15% among films), against a bar of 10% and 69% for predicting no change", "least_change_taken_as_resolved": "17%"}}, "failed": {"refractive index": "an error in a change of 76%, against a bar of 3.5% and 18% for predicting no change"}}, "atoms_in_the_cell": {"B": 39, "C": 18, "H": 34, "N": 31}, "density_g_per_cm3": 1.753, "youngs_modulus_gpa": 101.978, "mean_coordination": 3.205, "mean_bond_length_angstrom": 1.485, "formation_energy_ev_per_atom": -0.579, "pressure_gpa": 0.889, "static_dielectric_constant": 4.442, "refractive_index": 1.859, "bulk_modulus_gpa": 70.783, "shear_modulus_gpa": 40.471, "electronic_dielectric_constant": 3.342, "hse06_gap_between_levels_at_gamma_ev": 3.566, "failures": [], "structure_from_the_learned_potential": {"cubic_cell_side_angstrom": 10.157, "positions_angstrom": {"B": [[3.064, 5.89, 1.364], [8.241, 4.834, 6.284], [3.096, 0.213, 6.414], [3.301, 9.071, 9.416], [1.576, 1.876, 7.298], [3.751, 6.862, 9.325], [6.535, 9.329, 7.892], [1.428, 5.861, 9.59], [4.196, 9.577, 4.525], [9.802, 4.012, 10.03], [9.916, 1.874, 8.865], [8.244, 2.12, 0.434], [0.802, 9.823, 8.46], [8.138, 3.192, 4.535], [9.901, 6.245, 7.578], [7.739, 0.003, 5.724], [2.372, 5.042, 3.613], [5.455, 6.342, 0.898], [6.191, 3.525, 6.533], [1.835, 8.748, 4.75], [7.636, 7.131, 6.966], [6.391, 7.134, 9.023], [6.221, 5.737, 5.286], [1.882, 3.727, 5.694], [8.763, 3.836, 2.113], [0.178, 3.945, 3.874], [5.521, 0.818, 6.356], [4.304, 2.193, 0.964], [4.146, 4.57, 5.277], [6.145, 0.8, 0.374], [6.525, 2.534, 2.143], [9.768, 8.959, 4.726], [1.747, 7.648, 7.881], [9.669, 8.555, 6.847], [4.689, 5.944, 3.298], [0.723, 5.102, 1.735], [3.926, 0.122, 1.901], [3.865, 2.503, 6.532], [0.079, 3.808, 7.481]], "C": [[4.439, 1.799, 3.48], [3.32, 3.013, 0.066], [7.954, 8.861, 2.45], [3.281, 8.319, 4.322], [4.987, 2.68, 2.316], [0.998, 8.86, 7.203], [4.438, 0.006, 9.461], [4.667, 0.274, 3.278], [6.99, 6.039, 1.015], [7.614, 6.693, 9.939], [1.766, 9.617, 6.067], [4.647, 0.717, 0.662], [6.024, 9.858, 9.324], [2.388, 10.037, 1.602], [0.699, 9.277, 9.94], [3.227, 7.904, 8.326], [2.165, 9.115, 0.394], [6.438, 3.744, 8.125]], "H": [[6.141, 8.991, 10.001], [4.913, 2.116, 4.401], [7.093, 4.566, 8.412], [6.883, 2.831, 8.524], [3.776, 3.911, 9.806], [5.748, 0.148, 3.133], [1.094, 0.287, 5.785], [1.784, 9.673, 2.429], [7.576, 0.633, 4.712], [0.169, 9.946, 0.456], [5.491, 3.898, 8.642], [2.469, 3.366, 0.653], [3.55, 7.551, 5.056], [7.528, 6.238, 1.936], [8.322, 6.03, 9.445], [4.736, 3.707, 2.574], [3.364, 1.993, 3.604], [7.024, 4.952, 0.857], [3.917, 8.144, 7.516], [6.533, 6.984, 3.588], [6.97, 4.277, 3.175], [9.89, 2.567, 5.31], [7.633, 8.637, 3.468], [0.196, 8.311, 9.994], [8.534, 0.375, 9.478], [1.994, 0.879, 1.364], [7.092, 8.791, 1.791], [2.937, 2.411, 9.404], [8.218, 7.569, 0.033], [3.312, 7.903, 3.321], [8.734, 8.169, 2.148], [2.149, 8.116, 0.827], [4.211, 0.744, 8.684], [8.344, 9.876, 2.424]], "N": [[0.737, 1.094, 8.183], [6.617, 7.881, 7.745], [9.991, 3.323, 8.797], [5.907, 6.306, 3.993], [6.766, 0.067, 6.733], [7.047, 1.706, 1.096], [2.93, 1.512, 7.014], [7.532, 3.431, 2.99], [9.041, 7.383, 7.315], [2.759, 6.129, 10.121], [3.697, 5.262, 4.091], [0.482, 5.119, 0.297], [5.443, 4.676, 5.777], [4.415, 6.132, 1.871], [7.611, 3.55, 5.791], [8.841, 1.327, 9.606], [1.032, 3.083, 6.696], [8.852, 3.388, 0.783], [0.604, 8.46, 4.048], [2.021, 5.437, 2.262], [4.407, 10.092, 5.886], [7.435, 6.043, 6.063], [9.529, 2.895, 4.423], [9.489, 4.982, 7.02], [9.875, 4.562, 2.647], [5.146, 6.764, 9.696], [5.287, 2.22, 6.446], [3.273, 3.676, 5.96], [1.015, 6.449, 8.308], [1.428, 4.325, 4.457], [8.952, 9.347, 5.762]]}}, "structure_relaxed_by_dft": {"cubic_cell_side_angstrom": 10.157, "positions_angstrom": {"B": [[3.061, 5.903, 1.388], [8.263, 4.845, 6.304], [3.103, 0.208, 6.398], [3.299, 9.108, 9.392], [1.57, 1.862, 7.275], [3.75, 6.854, 9.342], [6.513, 9.302, 7.909], [1.424, 5.863, 9.612], [4.184, 9.623, 4.492], [9.799, 3.992, 10.05], [9.919, 1.86, 8.864], [8.267, 2.073, 0.468], [0.787, 9.81, 8.444], [8.166, 3.16, 4.576], [9.912, 6.257, 7.612], [7.732, 10.151, 5.754], [2.367, 5.068, 3.639], [5.454, 6.309, 0.907], [6.189, 3.531, 6.548], [1.81, 8.78, 4.703], [7.654, 7.138, 6.97], [6.395, 7.096, 9.024], [6.243, 5.742, 5.293], [1.881, 3.75, 5.719], [8.765, 3.811, 2.139], [0.179, 3.956, 3.893], [5.517, 0.825, 6.349], [4.293, 2.231, 0.949], [4.15, 4.595, 5.303], [6.156, 0.766, 0.395], [6.545, 2.506, 2.161], [9.758, 8.993, 4.72], [1.765, 7.648, 7.909], [9.679, 8.536, 6.856], [4.687, 5.966, 3.319], [0.713, 5.108, 1.756], [3.919, 0.185, 1.877], [3.862, 2.516, 6.535], [0.084, 3.809, 7.497]], "C": [[4.438, 1.862, 3.447], [3.261, 3.007, 0.086], [7.999, 8.823, 2.415], [3.256, 8.385, 4.261], [5.004, 2.726, 2.271], [1.021, 8.839, 7.197], [4.436, 0.031, 9.432], [4.658, 0.326, 3.252], [6.981, 5.968, 1.004], [7.609, 6.614, 9.923], [1.764, 9.6, 6.061], [4.649, 0.752, 0.629], [6.0, 9.835, 9.338], [2.391, 10.095, 1.564], [0.687, 9.268, 9.926], [3.244, 7.91, 8.341], [2.168, 9.16, 0.352], [6.421, 3.743, 8.141]], "H": [[6.074, 8.96, 10.012], [4.909, 2.193, 4.369], [7.084, 4.561, 8.442], [6.848, 2.817, 8.549], [3.694, 3.903, 9.791], [5.745, 0.18, 3.123], [1.081, 0.281, 5.807], [1.763, 9.745, 2.386], [7.578, 0.649, 4.75], [0.155, 9.921, 0.459], [5.458, 3.913, 8.637], [2.443, 3.372, 0.718], [3.535, 7.626, 5.008], [7.532, 6.144, 1.929], [8.309, 5.946, 9.414], [4.791, 3.768, 2.519], [3.361, 2.066, 3.557], [6.965, 4.878, 0.841], [3.95, 8.121, 7.532], [6.545, 6.986, 3.583], [6.984, 4.238, 3.196], [9.94, 2.541, 5.31], [7.656, 8.648, 3.438], [0.203, 8.288, 9.981], [8.566, 0.342, 9.498], [2.013, 0.942, 1.298], [7.138, 8.756, 1.747], [2.831, 2.398, 9.445], [8.221, 7.489, 0.023], [3.295, 7.965, 3.255], [8.759, 8.091, 2.151], [2.196, 8.155, 0.784], [4.209, 0.767, 8.65], [8.426, 9.825, 2.36]], "N": [[0.72, 1.074, 8.151], [6.617, 7.864, 7.761], [9.992, 3.31, 8.811], [5.911, 6.322, 4.004], [6.747, 0.058, 6.753], [7.077, 1.636, 1.146], [2.927, 1.507, 6.991], [7.54, 3.387, 3.013], [9.044, 7.391, 7.37], [2.758, 6.137, 10.145], [3.697, 5.289, 4.115], [0.475, 5.111, 0.316], [5.46, 4.679, 5.777], [4.414, 6.153, 1.89], [7.639, 3.557, 5.818], [8.86, 1.299, 9.621], [1.028, 3.084, 6.705], [8.874, 3.342, 0.817], [0.578, 8.511, 4.003], [2.014, 5.455, 2.284], [4.412, 10.097, 5.854], [7.464, 6.056, 6.057], [9.555, 2.871, 4.429], [9.502, 4.993, 7.055], [9.862, 4.564, 2.667], [5.147, 6.739, 9.706], [5.283, 2.226, 6.437], [3.269, 3.714, 6.002], [1.032, 6.448, 8.329], [1.425, 4.349, 4.482], [8.944, 9.332, 5.779]]}}, "run_times": ["melt and quenches on learned NEPs in LAMMPS, and an anneal on PET-MAD-S 1.6, 6 runs (122 to 125 atoms): 6,809 to 6,919 s each on 4 vCPUs (AMD EPYC).", "r²SCAN+rVV10 relaxation in VASP, 6 runs (122 to 125 atoms): 471 to 1,646 s each on 16 vCPUs (AMD EPYC, Intel Xeon).", "r²SCAN response to a field in VASP, with no result: 92 s on 16 vCPUs (AMD EPYC).", "r²SCAN+rVV10 elastic constants in VASP, 6 runs (122 to 125 atoms): 484 to 2,453 s each on 16 vCPUs (AMD EPYC, Intel Xeon).", "HSE06 levels in VASP, 4 runs (122 to 125 atoms): 61 to 371 s each on 16 vCPUs (AMD EPYC, Intel Xeon).", "r²SCAN optical spectrum in VASP, 4 runs (122 to 125 atoms): 280 to 539 s each on 16 vCPUs (AMD EPYC, Intel Xeon).", "r²SCAN response to a field in VASP, 3 runs (122 to 125 atoms): 778 to 1,052 s each on 16 vCPUs (AMD EPYC, Intel Xeon).", "r²SCAN response to a field in VASP (again, by damped steps, as the Born charges had missed their sum rule) (122 atoms): 701 s on 16 vCPUs (AMD EPYC).", "r²SCAN+rVV10 force constants in VASP, 3 runs (122 to 125 atoms): 661 to 992 s each on 16 vCPUs (AMD EPYC)."]}